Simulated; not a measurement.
{"step": "Ru(EtCp)(dmpd)* → Ru(dmpd)* + (EtCp)*", "covered_by": "NH*, 6 in the cell, or 3.8 a nm²", "abbreviations": {"dmpd": "2,4-dimethylpentadienyl, C7H11", "EtCp": "ethylcyclopentadienyl, C7H9"}, "face": "Ru(0001)", "about": "Part of a network of reactions for the thermal atomic layer deposition of Ru on itself. The slab was cut from the crystal at rev-vdW-DF2's lattice (a = 2.711, c = 4.276 Å), and is 6.4 Å thick, with its lowest 50% of atoms held. In rev-vdW-DF2's tests of this slab with Cl, CO and an adatom, a finer k-mesh than the energies' moved an energy of adsorption by up to 0.01 eV (0.5%), a wider cell (where the site was the same) by 0.01 eV (0.6%), and more held layers by 0.07 eV (3.3%), where the percentages are of those energies' mean size.", "method": "Plane-wave PAW DFT in our DFT code. rev-vdW-DF2 made the structures and vibrations, from starts that learned potentials proposed, and r²SCAN+rVV10, optB88-vdW and RPBE are single points on those structures. optB88-vdW is close kin to rev-vdW-DF2, so their agreement shows little. RPBE has no dispersion, so it binds large fragments too weakly, to the slab and to each other. A star marks what is adsorbed. Energies are electronic, with no zero-point energy unless they say so. PET-MAD ran with D3 dispersion. The slab is Ru100, with its lowest 50 atoms held, in a cell of 1.59 nm² by 27.5 Å, with a dipole correction. Its k-mesh is 2×2 shifted for structures and 3×3 shifted for energies, which are extrapolated from a Gaussian smearing of 0.2 eV. Each energy had a search for lower electronic states. rev-vdW-DF2's also tested for a magnet, and the other methods have spin only where it found one. In a bond or a structure the slab's atoms are marked (s) and the layer's (l), and z is from the slab's highest atom under the layer alone. Atoms count as bonded within 1.22 times the sum of their covalent radii plus 0.1 Å, and hollows of different stacking aren't told apart. Wavenumbers are with the slab held still, so by the reduced mass the stretch of a bond to one of its atoms is too low, by up to about half where that atom is much the lighter. The layer is held still too, so the stretch of a heavy atom's bond to one of its light atoms can be several times too low. The layer's copies are spectators, and whatever the equation names is added to them. Every structure has that same count, which stay whole on the slab but are arranged anew, and its energy is taken against the layer alone, as its own search arranged it, which needn't be the lowest way. What is added can squeeze the spectators into the rest of a small cell, which can cost more than on a wide face at this coverage. Only a metal atom that is added, bare or in a complex, may bond to spectators, and not if one of its ligands is their like. Any other bond to one counts as another species, and so as another step. Whether such a layer would form, or last at a process's temperature, isn't tested here. Each reactant and product is at its lowest found, in a cell of its own with the whole layer. But Ru(EtCp)(dmpd)* was sought by landing the free molecule, so a lower form may lie behind a barrier. A path may pass through such a form, and the values still count from the given one.", "the_layer_alone_in_rev-vdW-DF2": {"copies_by_their_bonds": {"N to 3 Ru": 6}}, "search": "The learned potential PET-MAD began 32 scans, tried tops in 160 further arrangements of the spectators, and refined the lowest. DFT tried 4 of its lowest paths, and a lower one may exist. Moves between sites, of the spectators too, are taken to be faster than the step.", "known_errors": ["Against 15 barriers of small molecules on Ru, Rh, Ir and NiAl, derived from measurements (three are those of functionals that match molecular beams, one of them RPBE), the mean absolute error was 0.41 eV (46% of the mean size) in rev-vdW-DF2, 0.50 (55%) in r²SCAN+rVV10, 0.35 (39%) in optB88-vdW and 0.16 (18%) in RPBE. On average rev-vdW-DF2 put the 7 from the gas 0.56 eV (77%) too low, the 5 splittings on the surface 0.29 eV (31%) too low and the 3 recombinations 0.28 eV (22%) too high. In rev-vdW-DF2, 29 differences between them of over 0.2 eV (0.87 on average) were 58% off, and 86% had the right sign. So rev-vdW-DF2 missed our pass mark (0.2 eV and 25%, with differences under 50% off and 85% right in sign). RPBE met it. Trends between faces are barely tested. No measured case had a halogen, a precursor or a large ligand, or was on Mo or a silicide.", "In all 26 whole reactions that were checked against tabulated enthalpies (of metal halides, carbonyls and RuO₄), all four methods put the way from the gaseous precursor to the film too far uphill, by a mean 1.6 to 1.9 eV a molecule (47% to 57% of the mean size). Their spread doesn't show this error, and how it's shared among the steps is unknown.", "That check is of clean faces. Among spectators only two values were checked, water's binding among O on Ru and CO's barrier to burning among O on Rh (with 0.44 of a layer, against the measured 0.5), and the mean absolute error was 0.18 eV (20% of the mean size) in rev-vdW-DF2, 0.33 (37%) in r²SCAN+rVV10, 0.18 (21%) in optB88-vdW and 0.27 (30%) in RPBE. These are too few for a pass.", "A lower arrangement may exist. A fragment that is no step's reactant has seldom had such a start.", "Of 161 random states and tops on covered faces, a search twice as long from another seed found one lower by over 0.1 eV for 29 (18%), by 1.12 eV at most, and only a higher one for 25. It found one for 1 of the 2 that had none.", "In 14 random cases with no spin in the narrower cells, VASP's r²SCAN+rVV10 gave the saddles' heights over their two ends within 0.008 eV of this program's on average (1.0% of their mean size), and 0.04 eV at worst."], "outcome": "The top is a saddle that was converged on DFT's forces, with a negative curvature along its mode. DFT relaxations from its two sides gave the structures before and after it. Those could stop at 0.05 eV/Å, so either may be a shelf and no true minimum. The saddle's mode hardly changes the reacting Ru–C distance, so it's mainly another motion, such as a turn, a slide or an approach to the slab.", "top_above_the_reactants_eV": {"covered": {"rev-vdW-DF2": 1.14, "r²SCAN+rVV10": 1.19, "optB88-vdW": 1.17, "RPBE": 1.31, "range": "0.17 eV, 14% of their mean size (0.05 eV without RPBE)"}, "clean": {"r²SCAN+rVV10": 0.99, "optB88-vdW": 0.98, "RPBE": 1.17}}, "top_above_the_free_molecule_eV": {"covered": {"rev-vdW-DF2": 0.23, "r²SCAN+rVV10": -0.03, "optB88-vdW": 0.22, "RPBE": 2.48, "range": "2.51 eV, 339% of their mean size (0.26 eV without RPBE)", "signs": "too near zero to tell"}, "clean": {"r²SCAN+rVV10": -0.94, "optB88-vdW": -0.52, "RPBE": 1.8}}, "rise_of_the_top_from_the_clean_face_eV": {"r²SCAN+rVV10": 0.91, "optB88-vdW": 0.74, "RPBE": 0.69, "signs": "agree"}, "rates": {"about": "By transition-state theory, at kT/h over the highest in free energy of the top and the two sides, with no tunnelling, diffusion or count of equivalent paths. Where two fragments meet, a constant is per site, and is to be multiplied by both coverages. The adsorbate's atoms vibrate harmonically on a rigid slab, with imaginary modes and those under 50 cm⁻¹ raised to that, which understates the entropy of what is loosely bound. They leave out the layer's own vibrations and the entropy of its arrangements. The products apart have no energy here, so no rise to them is counted.", "°C": [200, 300, 400], "forward": {"rev-vdW-DF2_zero_point_change_to_the_top_eV": -0.11, "rev-vdW-DF2_prefactor_over_the_top_at_300_°C_per_s": "7.1e+12", "log10_rate_constant_per_s": {"rev-vdW-DF2": [1.8, 3.8, 5.2], "r²SCAN+rVV10": [1.2, 3.3, 4.8], "optB88-vdW": [1.5, 3.5, 4.9], "RPBE": [0.0, 2.3, 3.9], "range": [1.8, 1.5, 1.3], "range_without_RPBE": [0.6, 0.5, 0.4]}}, "from_the_gas": {"about": "Of an ideal gas that is trapped at every collision, and then either leaves or takes this step, on 15 sites a nm². It assumes a free way to where the path begins, which may be a ready hole in the layer, so the real chance may be orders of magnitude lower.", "collisions_per_site_and_s_at_10_Pa": [4700.0, 4300.0, 4000.0], "log10_chance_per_collision_if_the_way_in_is_free": {"rev-vdW-DF2": [-6.6, -6.2, -6.0], "r²SCAN+rVV10": [-3.7, -3.9, -4.0], "optB88-vdW": [-6.5, -6.2, -5.9], "RPBE": [-30.5, -26.0, -22.8], "range": [26.8, 22.1, 18.8], "range_without_RPBE": [2.9, 2.3, 2.0]}}}, "in_rev-vdW-DF2": {"apart": {"Ru(EtCp)(dmpd)*": "C to 1 Ru (×2); C to 2 Ru; H to 1 Ru"}, "along_the_path": {"before": {"eV_against_the_top_on_the_structures_mesh": -1.14, "parting_Ru1–C32_Å": 2.26, "bonded": "C to 1 Ru (×2); C to 2 Ru; H to 1 Ru"}, "top": {"eV_against_the_top_on_the_structures_mesh": 0.0, "parting_Ru1–C32_Å": 2.13, "bonded": "C to 1 Ru (×5)"}, "after": {"eV_against_the_top_on_the_structures_mesh": -2.22, "parting_Ru1–C32_Å": 3.6, "bonded": "Ru to 4 Ru; H to 1 Ru; C to 1 Ru (×4)"}}, "at_the_top": {"bonds_to_the_slab_Å": {"C27–Ru(s)": [2.31], "C28–Ru(s)": [2.26], "C30–Ru(s)": [2.24], "C32–Ru(s)": [2.19], "C34–Ru(s)": [2.14]}, "own_bonds_Å": {"Ru1–C2": 2.12, "Ru1–C5": 2.17, "C2–C5": 1.44, "C5–C6": 1.51, "Ru1–C10": 2.18, "C5–C10": 1.43, "Ru1–C12": 2.12, "C10–C12": 1.44, "Ru1–C13": 2.12, "C12–C13": 1.44, "C12–C16": 1.51, "C20–C24": 1.54, "C24–C27": 1.51, "C27–C28": 1.44, "C28–C30": 1.47, "Ru1–C32": 2.13, "C30–C32": 1.46, "Ru1–H33": 1.9, "C32–H33": 1.17, "Ru1–C34": 2.52, "C27–C34": 1.49, "C32–C34": 1.5}, "bader_charge_e": -0.28, "bader_charges_e": {"Ru1": 0.61, "C2": -0.1, "C5": -0.06, "C6": 0.03, "C10": -0.11, "C12": -0.07, "C13": -0.1, "C16": 0.03, "C20": 0.02, "C24": 0.06, "C27": -0.09, "C28": -0.12, "C30": -0.12, "C32": -0.32, "C34": -0.19}, "work_function_eV": {"the_layer_alone": 4.18, "with_it": 3.24}, "wavenumbers_cm-1": "48i 29 36 37 43 72 78 96 109 132 144 161 172 185 194 198 221 226 291 318 346 368 413 417 425 436 441 452 504 528 538 575 583 625 676 710 742 762 770 778 794 812 841 842 849 889 898 924 928 947 961 976 982 990 1008 1009 1012 1024 1030 1043 1119 1165 1171 1213 1230 1255 1262 1284 1299 1338 1344 1351 1355 1363 1374 1399 1416 1432 1435 1438 1439 1442 1443 1463 1469 2262 2729 2809 2920 2925 2927 2960 2962 2977 2986 2992 2994 3000 3010 3019 3037 3054 3065 3071 3087", "to_the_nearest_spectators_Å": ["H8–H(l) 2.14", "H26–H(l) 2.31", "H14–H(l) 2.60"], "structure_Å": "Ru1 0.00 0.00 3.64; C2 -1.41 1.58 3.55; H3 -2.43 1.24 3.75; H4 -1.35 2.22 2.66; C5 -0.47 1.88 4.60; C6 0.34 3.15 4.55; H7 -0.14 3.93 5.18; H8 0.36 3.55 3.52; H9 1.36 3.01 4.92; C10 -0.18 0.92 5.60; H11 0.66 1.16 6.27; C12 -0.60 -0.46 5.61; C13 -1.59 -0.94 4.69; H14 -2.55 -0.43 4.55; H15 -1.67 -2.03 4.60; C16 0.15 -1.42 6.50; H17 -0.37 -1.53 7.46; H18 1.18 -1.08 6.70; H19 0.19 -2.42 6.04; C20 3.95 -0.15 4.30; H21 3.56 -1.04 4.83; H22 4.86 0.19 4.82; H23 3.20 0.65 4.38; C24 4.26 -0.49 2.83; H25 4.66 0.42 2.34; H26 5.06 -1.24 2.78; C27 3.05 -1.01 2.10; C28 2.66 -2.39 2.11; H29 3.28 -3.17 2.56; C30 1.20 -2.50 2.03; H31 0.64 -3.33 2.46; C32 0.69 -1.13 1.97; H33 -0.45 -0.86 2.01; C34 1.83 -0.17 1.92; H35 1.73 0.81 2.46; Ru(s) 3.30 -1.92 0.00; Ru(s) 0.56 -1.96 -0.05; Ru(s) 1.92 0.38 -0.15; H(l) 1.97 3.61 2.12; H(l) 7.28 -1.13 2.19; H(l) -3.38 -1.08 2.17"}}, "notes": ["On the clean face, the saddle's mode hardly changes the reacting Ru–C distance, so it's mainly another motion, such as a turn, a slide or an approach to the slab.", "In RPBE the reactant lies above the free molecule at this structure, so barriers and rates from that state mean little there."], "doubts": ["The barrier to getting through the layer from the gas has no estimate here, and may be what limits this step."], "run_times": ["a search for a fragment's layers with the learned potential PET-MAD (162 atoms): 2,599 s on 16 vCPUs (AMD EPYC).", "anneals by molecular dynamics, and relaxations with a learned potential, and not DFT (112 atoms): 93 s on one shared H100.", "relaxations with a learned potential, and not DFT (112 atoms): 1 s on one shared H100.", "rev-vdW-DF2 relaxation of a slab in our DFT code, 4 runs (112 atoms): 84 to 139 s each on 16 vCPUs (AMD EPYC).", "rev-vdW-DF2 single point on a slab in our DFT code, with a search for lower electronic states, 4 runs (112 to 147 atoms): 53 to 1,208 s each on 16 vCPUs (AMD EPYC).", "a search for a fragment's poses with the learned potential PET-MAD (135 atoms): 786 s on 16 vCPUs (AMD EPYC).", "a search for a step's saddles with the learned potential PET-MAD, 2 runs (135 to 147 atoms): 3,737 to 5,891 s each on 16 vCPUs (AMD EPYC).", "a search for a fragment's poses among spectators with the learned potential PET-MAD (147 atoms): 831 s on 16 vCPUs (Intel Xeon).", "rev-vdW-DF2 search for a saddle and its ends in our DFT code, with the learned potential PET-MAD choosing the steps (147 atoms): 20,018 s on 16 vCPUs (Intel Xeon).", "r²SCAN+rVV10 single point on a slab in our DFT code, with a search for lower electronic states, 2 runs (112 to 147 atoms): 317 to 432 s each on 16 vCPUs (AMD EPYC).", "optB88-vdW single point on a slab in our DFT code, with a search for lower electronic states, 2 runs (112 to 147 atoms): 118 to 142 s each on 16 vCPUs (AMD EPYC).", "RPBE single point on a slab in our DFT code, with a search for lower electronic states, 2 runs (112 to 147 atoms): 80 to 189 s each on 16 vCPUs (AMD EPYC).", "rev-vdW-DF2 force constants of an adsorbate by finite differences in our DFT code, 6 runs (147 atoms): 970 to 5,553 s each on 16 vCPUs (AMD EPYC, Intel Xeon)."]}